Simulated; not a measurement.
{"formula": "CrB2", "space_group": "P6/mmm", "property": "an error bar on a formation energy", "method": {"name": "BEEF-vdW's ensemble, starting from the crystal as relaxed in r²SCAN", "program": "VASP 6.6.1", "settings": {"compare": "elements"}, "run_in": "BEEF-vdW", "as_run": ["Energies in BEEF-vdW, by VASP. Each spread is one standard deviation over its ensemble of functionals, with the structures and densities held.", "The crystal was relaxed again in BEEF-vdW, from its ground state's magnetic order, and its volume fell by 0.9%."], "by_quantity": ["formation energy: BEEF-vdW, with its ensemble's spread"], "in_general": "The crystal, its elements and competing phases are relaxed in BEEF-vdW, a trained functional with an ensemble of variants (Wellendorff et al., 2012). Of our 124 nonmagnetic compounds, 65% had a measured enthalpy within one spread. BEEF-vdW's formation enthalpies were 0.18 eV per atom too shallow for insulators, 0.12 for carbides, nitrides and borides, and about right for intermetallics. The spread misses errors that all variants share, as in NiO. VASP gives the energies, their parts, forces and stresses, and ASE makes the ensemble's members from the parts. Our own scripts step the structures to their minima, take differences between phases, and work out the members' spread and shares."}, "notes": ["Energies in BEEF-vdW, by VASP. Each spread is one standard deviation over its ensemble of functionals, with the structures and densities held.", "It wasn't set against any competing phase.", "All the ensemble's functionals are GGAs, so its spread leaves out what a U or exact exchange would do to d or f electrons with moments. Our 124 test compounds had no moments."], "structure": {"cell": {"a": 2.964, "c": 3.082}, "sites": [["Cr", "1a", 0, 0, 0], ["B", "2d", "1/3", "2/3", 0.5]], "relaxed_in": "r²SCAN", "starting_structure": "a measured one from the Crystallography Open Database"}, "values": {"formation_energy_in_BEEF-vdW_in_eV_per_atom": -0.356, "spread_of_the_formation_energy_over_BEEF-vdW's_ensemble_in_eV_per_atom": 0.097}, "notes_on_the_results": {"notes": ["The crystal was relaxed again in BEEF-vdW, from its ground state's magnetic order, and its volume fell by 0.9%.", "Formation energy: −0.356 eV per atom, with a spread of 0.097, from antiferromagnetic bcc Cr (space group Im-3m) and α-rhombohedral B (space group R-3m)."], "on_the_method": {"uncertainty_of_the_calculation": {"formation energy": "0.1 eV per atom"}}}, "run_times": {"this_calculation": ["VASP, BEEF-vdW single point, 2 runs (6 atoms, spin-polarised): 22 s (90 k-points, light settings) and 77 s (972 k-points) on 16 vCPUs (AMD EPYC).", "The learned potential PET-OMat, finite-difference Hessian to precondition DFT's relaxation (6 atoms): 8 s on 4 vCPUs (Intel Xeon).", "VASP, BEEF-vdW relaxation (6 atoms, 392 k-points, spin-polarised, 4 steps): 2.8 min on 16 vCPUs (AMD EPYC).", "VASP, BEEF-vdW single point with its error ensemble, 3 runs: from 36 s (12 atoms, 6×6×6 k-mesh) to 62 s (6 atoms, 972 k-points, spin-polarised) on 16 vCPUs, summing to 2.2 min.", "Together these used 1.8 vCPU-hours."]}}